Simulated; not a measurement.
{"formula": "YAgCdCl6", "space_group": "P-31c", "property": "electric field gradients and quadrupole couplings", "method": {"name": "r²SCAN+rVV10", "program": "dft", "known_error": "In our tests on 74 crystals, 83 quadrupole couplings of various elements lay typically 10% from the measured ones, and within 25% four times in five, though small ones can be far off."}, "notes": ["The gradients are for atoms at rest. Vzz is the tensor's principal value of largest size. A coupling is the size of eQVzz/h, for the isotope's tabulated quadrupole moment Q (Stone, IAEA, INDC(NDS)-0833, 2021).", "The remaining notes are on the crystal's structure and ground state.", "r²SCAN+rVV10 puts Cu's and Ag's filled d levels too high, so such a compound's gap is typically 1 to 2 eV too narrow, and can close."], "values": {"sites": {"Ag": {"Vzz_1e21_V_per_m2": 0.018, "asymmetry": 0.0}, "Y": {"Vzz_1e21_V_per_m2": 1.09, "asymmetry": 0.0}, "Cd": {"Vzz_1e21_V_per_m2": 0.66, "asymmetry": 0.0}, "Cl": {"Vzz_1e21_V_per_m2": -7.6, "asymmetry": 0.68, "Vzz_axis": "at 84° to its shortest bond (to Cd)", "isotope": "35Cl", "quadrupole_coupling_size_MHz": 15.0, "highest_NQR_line_MHz": 8.07}}}, "structure": {"cell": {"a": 6.66, "c": 11.917}, "sites": [["Ag", "2b", 0, 0, 0], ["Y", "2c", "1/3", "2/3", 0.25], ["Cd", "2d", "2/3", "1/3", 0.25], ["Cl", "12i", -0.0013, 0.345, 0.1256]], "relaxed_in": "r²SCAN+rVV10", "starting_structure": "a calculated one from the Alexandria database"}, "ground_state": {"method": "r²SCAN+rVV10", "program": "dft", "energy_above_hull_meV_per_atom": 22, "magnetic_order": "none"}, "notes_on_the_results": {"notes": ["By Löwdin's projections, Cl's p orbital along the axis of Vzz holds 1.92 electrons, and the two across it 1.82 each on average. These counts move charge from anions to cations, so they compare only between sites with like neighbours, and to about 0.03 electron. In our tests an imbalance of under 0.2 electron followed the gradient poorly."]}, "run_times": {"this_property": ["r²SCAN+rVV10 single point with electric field gradients (18 atoms, 144 k-points): 11 s on 16 vCPUs (Intel Xeon).", "r²SCAN+rVV10 single point (18 atoms, 144 k-points): 22 s on 16 vCPUs (Intel Xeon).", "Together these used 8.8 vCPU-minutes."]}}